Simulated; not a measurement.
{"property": "segregation of a dopant, solute or vacancy to a planar fault", "host": "Rh", "host_structure": "fcc", "fault": "intrinsic stacking fault on (1 1 1)", "guest": "Mo on a site of Rh", "series": ["Guests on sites of Rh at the intrinsic stacking fault on (1 1 1) in fcc Rh"], "definition": "A segregation energy is that of the cell with the guest at a site, less that with it at the reference, 12.1 Å from the fault's middle. A negative one means that the fault binds the guest.", "method": "r²SCAN, with plane waves and PAW, in a fixed periodic cell of 132 sites, in which the faults lie 24 Å apart and the guest 9.3 Å from its images. The learned potential PET-MAD, which knows no charge, relaxed 15 starts, with the guest or its neighbours pushed off each site. r²SCAN relaxed every atom, from each ideal site, keeping each start's symmetry. The plane waves faded out smoothly about a cutoff of 450 eV, with Gaussian smearing of 0.2 eV, and energies are taken to zero width. It was relaxed on 4×4×1 k-points, and its energy is on 7×7×2. The DFT code's search for lower electronic states ran on each final structure, on the coarser mesh, and included magnetic ones. PBEsol and RPBE repeated the main sites as single points on r²SCAN's structures, at 360 and 360 eV. The structures were scaled by 0.995 for PBEsol and 1.014 for RPBE, which brings the pure host to that functional's own volume. There is no spin–orbit coupling, and no vibration or temperature. Neighbours are listed out to 3.28 Å, or to 1.22 times the nearest one's distance if that is more.", "known_errors": "No segregation energy has been checked directly. The changes that they imply in an intrinsic fault's energy missed their check against four measured alloys of Cu and Ag, with 5 to 10% of solute: all fell, as measured, but the median error was 75% (8 mJ/m²), and the three of Cu fell too far. Wider or longer cells, or denser k-meshes, moved the energies of ten substitutional solutes in nonmagnetic elemental metals by 0.005 eV (5%) on average, and at most by 0.02. Larger cells weren't tried in compounds. A search with three times the starts and no symmetry changed one of 13 cases drawn at random, none of them an interstitial, by over 0.01 eV. That was Ni in TiN, by 0.06, which can leave its site in several directions. A metal's expansion is an estimate, corrected by the finer mesh's stress and a guessed stiffness, and can differ by 0.05 Å from its relaxed structure's.", "segregation_energy_on_the_site_nearest_the_fault's_middle_eV": {"r2SCAN": -0.17, "PBEsol": -0.165, "RPBE": -0.145}, "agreement": "The methods agree on the sign. They span 0.025, or 16% of their mean size.", "sites": [{"height_ang": -1.11, "segregation_energy_eV": {"r2SCAN": -0.17, "PBEsol": -0.165, "RPBE": -0.145}, "r2SCAN": {"without_the_guest": {"stacking": "hexagonal", "neighbours_ang": "9 Rh at 2.687, 3 Rh at 2.702", "bader_charge_e": -0.01}, "neighbours_ang": "3 Rh at 2.658, 9 Rh at 2.677", "move_off_the_site_ang": 0.03, "bader_charge_e": 1.07, "segregation_on_the_coarser_mesh_eV": -0.237}}, {"height_ang": -3.3, "segregation_energy_eV": {"r2SCAN": -0.128, "PBEsol": -0.113, "RPBE": -0.105}, "r2SCAN": {"without_the_guest": {"stacking": "cubic", "neighbours_ang": "6 Rh at 2.684, 6 Rh at 2.688", "bader_charge_e": 0.01}, "neighbours_ang": "3 Rh at 2.652, 6 Rh at 2.664, 3 Rh at 2.698", "move_off_the_site_ang": 0.04, "bader_charge_e": 1.08, "segregation_on_the_coarser_mesh_eV": -0.15}}, {"height_ang": -5.49, "segregation_energy_eV": {"r2SCAN": 0.013}, "r2SCAN": {"without_the_guest": {"stacking": "cubic", "neighbours_ang": "3 Rh at 2.683, 9 Rh at 2.688", "bader_charge_e": 0.0}, "neighbours_ang": "9 Rh at 2.668, 3 Rh at 2.673", "move_off_the_site_ang": 0.0, "bader_charge_e": 1.08, "segregation_on_the_coarser_mesh_eV": 0.023}}, {"height_ang": -9.88, "segregation_energy_eV": {"r2SCAN": 0.003}, "r2SCAN": {"without_the_guest": {"stacking": "cubic", "neighbours_ang": "12 Rh at 2.688", "bader_charge_e": 0.0}, "neighbours_ang": "9 Rh at 2.668, 3 Rh at 2.673", "move_off_the_site_ang": 0.0, "bader_charge_e": 1.08, "segregation_on_the_coarser_mesh_eV": 0.008}}, {"height_ang": 12.07, "role": "the reference", "stands_at_eV": 0.0, "r2SCAN": {"without_the_guest": {"stacking": "cubic", "neighbours_ang": "12 Rh at 2.688", "bader_charge_e": 0.0}, "neighbours_ang": "12 Rh at 2.669", "move_off_the_site_ang": 0.0, "bader_charge_e": 1.08}}], "change_in_the_fault's_energy_for_each_percent_of_those_sites_mJ_per_m2": {"about": "It's an estimate for dilute guests spread at random, with no segregation. One part sums the energies on the 6 atomic planes of Rh nearest the fault, and is uncertain by about 0.8, from the reference alone. The other is from the fault's own stress, as each per cent changes the lattice by +0.035%, taken as alike along all axes.", "r2SCAN": -15.1, "its_parts": {"from_the_sites": -14.6, "from_the_lattice": -0.5}}, "relaxation_volume_at_the_reference_from_the_cell's_pressure_r2SCAN_ang3": 1.5, "clean_fault_r2SCAN": {"energy_mJ_per_m2": 248, "expansion_along_the_normal_ang": 0.0, "volume_for_each_site_ang3": 13.73}, "perfect_crystal_r2SCAN": {"space_group": "Fm-3m (225)", "unstrained_cell_to_which_the_indices_refer": {"a_ang": 3.801, "b_ang": 3.801, "c_ang": 3.801, "alpha": 90.0, "beta": 90.0, "gamma": 90.0}, "bulk_modulus_at_fixed_shape_and_sites_GPa": 281}, "structures_r2SCAN": {"about": "The atoms are those nearest the guest, in Å from it, with z along the fault's normal.", "cell_ang": [[8.063, -4.655, 0.0], [0.0, 9.311, 0.0], [0.0, 0.0, 24.144]], "at_a_height_of_-1.11_ang": ["Mo 0.000 0.000 0.000", "Rh 1.351 0.780 2.152", "Rh 0.000 -1.561 2.152", "Rh -1.351 0.780 2.152", "Rh 1.330 0.768 -2.193", "Rh 1.335 2.320 -0.031", "Rh 2.676 -0.004 -0.031", "Rh 0.000 -1.536 -2.193", "Rh -1.342 -2.316 -0.031", "Rh 1.342 -2.316 -0.031", "Rh -1.330 0.768 -2.193", "Rh -2.676 -0.004 -0.031", "Rh -1.335 2.320 -0.031", "Rh -2.694 -1.555 2.183", "Rh 2.694 -1.555 2.183", "Rh 0.000 3.110 2.183", "Rh -2.692 -1.554 -2.223", "Rh 2.692 -1.554 -2.223", "Rh 0.000 3.109 -2.223", "Rh 0.000 0.000 4.364", "Rh 1.346 -3.879 2.178", "Rh -2.686 3.105 2.178", "Rh 4.029 2.326 -0.032", "Rh 0.000 -4.653 -0.032", "Rh -4.029 2.326 -0.032", "Rh 2.687 3.101 -2.222", "Rh 4.029 0.777 -2.222", "Rh -1.342 -3.877 -2.222", "Rh 1.342 -3.877 -2.222", "Rh -4.029 0.777 -2.222"], "at_the_reference": ["Mo 0.000 0.000 0.000", "Rh 1.334 2.310 0.000", "Rh 2.667 0.000 0.000", "Rh -1.334 -2.310 0.000", "Rh 1.334 -2.310 0.000", "Rh -2.667 0.000 0.000", "Rh -1.334 2.310 0.000", "Rh 1.335 0.771 -2.182", "Rh -1.335 -0.771 2.182", "Rh 1.335 -0.771 2.182", "Rh 0.000 -1.541 -2.182", "Rh 0.000 1.541 2.182", "Rh -1.335 0.771 -2.182", "Rh 2.693 1.555 2.196", "Rh -2.693 -1.555 -2.196", "Rh 0.000 -3.109 2.196", "Rh 2.693 -1.555 -2.196", "Rh -2.693 1.555 2.196", "Rh 0.000 3.109 -2.196", "Rh 1.342 0.775 4.387", "Rh -1.342 -0.775 -4.387", "Rh 0.000 -1.550 4.387", "Rh 1.342 -0.775 -4.387", "Rh -1.342 0.775 4.387", "Rh 0.000 1.550 -4.387", "Rh -4.031 -0.778 2.194", "Rh 2.689 3.102 -2.194", "Rh -2.689 -3.102 2.194", "Rh 4.031 0.778 -2.194", "Rh 4.032 2.328 0.000"]}, "run_times": ["r²SCAN relaxation of the perfect crystal, in the DFT code (1 atoms): 13 s on 8 vCPUs (AMD EPYC).", "r²SCAN relaxation of a fault, with single points of it and of the perfect crystal, in the DFT code (11 atoms): 267 s on 16 vCPUs (AMD EPYC).", "a search of a guest's sites and forms on the learned potential PET-MAD (132 atoms): 54 s on 16 vCPUs (AMD EPYC).", "r²SCAN runs of the wide cell without a guest, in the DFT code, 2 runs (132 atoms): 82 to 260 s each on 16 vCPUs (AMD EPYC).", "r²SCAN relaxation and single point of a guest at one site, in the DFT code, 5 runs (132 atoms): 1,252 to 2,707 s each on 16 vCPUs (AMD EPYC).", "PBEsol search for the perfect crystal's volume, in the DFT code (1 atoms): 7 s on 8 vCPUs (AMD EPYC).", "PBEsol single points on r²SCAN's structures, in the DFT code, 3 runs (132 atoms): 359 to 882 s each on 16 vCPUs (AMD EPYC, Intel Xeon).", "RPBE search for the perfect crystal's volume, in the DFT code (1 atoms): 8 s on 8 vCPUs (AMD EPYC).", "RPBE single points on r²SCAN's structures, in the DFT code, 3 runs (132 atoms): 621 to 1,076 s each on 16 vCPUs (AMD EPYC, Intel Xeon)."]}